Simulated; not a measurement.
{"formula": "YMg4Zn", "space_group": "Pmma", "property": "optical response and colour of a metal", "method": {"name": "r²SCAN", "program": "dft", "known_error": "In our tests on 21 metals, its reflectance near 633 nm missed the measured one by 4 percentage points in the median, but by 19 to 28 in copper, TiN and AuAl₂, and in an earlier test by 38 in VN."}, "notes": ["The spectrum is that of independent particles, without local fields or spin–orbit coupling. The free electrons' damping isn't calculated, but taken as 0.1 eV. The transitions between bands are smeared by 0.1 eV, and their lifetimes, which would smooth peaks and dips, are left out.", "A reflectance is a flat surface's at normal incidence, and the colour is that of its mirror reflection in daylight. They and ε are means over polarisations. The film is free-standing and has that mean ε, and the sunlight is AM1.5G. The sphere is far smaller than the wavelength, and a value for a range is a mean over photon energy.", "The lowest plasmon is taken as the first energy at which ε₁ rises through zero with an ε₂ under 2, or under 5 if that zero is sharp. The strongest peak of energy loss can lie far higher. Over 8 eV ε₁ often grazes zero, so the plasmon can be many eV wide, and another zero could have counted. Its energy hasn't been tested against measurement."], "caution": "The crystal's structure or ground state is in some doubt; see the notes after the results.", "values": {"unscreened_plasma_energy_of_free_electrons_eV": 3.91, "least_unscreened_plasma_energy_over_polarisations_eV": 3.14, "polarisation_of_plasmon_and_onset": "along b", "lowest_plasmon_eV": 11.4, "interband_onset_eV": null, "reflectance_percent": {"450 nm": 72, "550 nm": 69, "633 nm": 71, "650 nm": 70}, "permittivity_at_633_nm": {"ε1": -16, "ε2": 23}, "interband_ε2": {"0.5 eV": 46, "0.75 eV": 48, "1 eV": 54, "1.25 eV": 54, "1.5 eV": 39, "2 eV": 22, "3 eV": 8.1, "5 eV": 3.1}, "plasmonic_quality_−ε1/ε2_at_633_nm": 0.7, "colour_CIELAB": {"L*": 87, "a*": 1, "b*": -1, "C*": 2}, "sunlight_absorbed_by_an_opaque_piece_percent": 30, "daylight_through_a_10_nm_film_percent": 20, "width_of_hyperbolic_range_eV": 0.0, "absorption_of_a_small_sphere_in_water_um2_per_um3": {"400 to 700 nm": 14, "700 to 1350 nm": 3.2}, "mean_interband_ε2_from_800_to_2500_nm": 49}, "structure": {"cell": {"a": 8.154, "b": 4.404, "c": 7.599}, "sites": [["Y", "2e", 0.25, 0, 0.3856], ["Mg", "2a", 0, 0, 0], ["Mg", "2f", 0.25, 0.5, 0.0508], ["Mg", "4j", 0.0594, 0.5, 0.6905], ["Zn", "2e", 0.25, 0, 0.7747]], "relaxed_in": "r²SCAN", "starting_structure": "a guess, made by putting other elements into a known structure and scaling its cell"}, "ground_state": {"method": "r²SCAN", "program": "dft", "energy_above_hull_meV_per_atom": 50, "magnetic_order": "none"}, "notes_on_the_results": {"notes": ["The free electrons' plasma energy is 3.91 eV (4.0 along a, 4.5 along b and 3.1 along c). The plasmon is given for light polarised along b, where the crystal conducts best. That polarisation's ε₁ first rises through zero at 0.78 eV, but with an ε₂ of 48 that is too damped to count as a plasmon. The lowest zero that is sharp, or has little loss, is the plasmon at 11.40 eV.", "Up to 8 eV, the mean ε₂ of the transitions between bands has a local peak of 54 at 1.1 eV. For light polarised along b, the ε₂ of the transitions between bands is already over 1 at 0.3 eV, the lowest energy that is looked at, so no onset is given. A clear window, in which it stays under 1 just above the plasmon, is looked for only where the plasmon lies under 5 eV.", "At 633 nm, by axis, ε is −24 + 25i along a, −12 + 21i along b and −13 + 23i along c. Depending on the polarisation, it reflects 77% along a, 67% along b and 68% along c, a contrast of 10 points.", "The absorption of a small sphere of it in water has no strong, clear peak between 0.5 and 5 eV, but rises to 142 μm² per μm³ by 5 eV. The sphere's plasmon needs ε₁ near −3.5 and a small ε₂.", "From 0.86 eV to 1.21 eV, ε₁ is negative for one polarisation and positive for another, and that is the widest of several such stretches. But to count as hyperbolic it has to be larger in size than ε₂ in both, and no such range is 0.05 eV wide. Within that stretch it comes nearest at 1.09 eV, where ε is 2.4 + 52i along a, −8.4 + 48i along b and 12 + 65i along c.", "The remaining notes are on the crystal's structure and ground state.", "Another structure of this formula, one built by analogy in space group Cmmm, lies 49 meV per atom below the crystal."]}, "run_times": {"this_property": ["r²SCAN single point with independent-particle optics (12 atoms, 224 k-points, 112-point k-mesh for the optics, 152 bands, k·p interpolation between the k-points): 2.8 min on 4 vCPUs (Intel Xeon)."]}}